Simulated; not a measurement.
{"formula": "TbInO3", "space_group": "P6_3cm", "property": "the gap in a hybrid made for molecules, with unscreened exchange at long range", "method": {"name": "a long-range corrected hybrid, starting from the crystal as relaxed in r²SCAN", "program": "dft", "settings": {"hybrid": "LC-wPBE"}, "run_in": "LC-ωPBE", "as_run": ["The DFT code calculated the crystal as relaxed in r²SCAN, with no atom moved, in LC-ωPBE, which has no exact exchange at short range and 100% at long range, on PBE."], "in_general": "CAM-B3LYP (Yanai et al., 2004) and LC-ωPBE (Vydrov and Scuseria, 2006) lack a crystal's screening. Spin–orbit coupling and zero-point motion are left out. Allowing for those, in our tests CAM-B3LYP's gaps were 1 to 3 eV too wide in semiconductors and main-group oxides, and LC-ωPBE's 4 to 5, reaching 5 and 7 with partly filled d shells. CAM-B3LYP was within about 1 eV in alkali halides and alkaline-earth fluorides. The DFT code gives the levels and the moments. Our own scripts find the band edges, taking levels between the k-mesh's points from a like hybrid of shorter range.", "caveats": ["The 4f electrons of Tb are held in the core, so these bands lack their levels, some of which may really lie inside a gap.", "Our PAW files hold the 4f electrons of Tb in the core, as those of a trivalent ion, so its 4f moments and levels are left out unless a method treats that shell by name."]}, "notes": ["The DFT code calculated the crystal as relaxed in r²SCAN, with no atom moved, in LC-ωPBE, which has no exact exchange at short range and 100% at long range, on PBE.", "The 4f electrons of Tb are held in the core, so these bands lack their levels, some of which may really lie inside a gap."], "values": {"band_gap_by_LC-ωPBE_in_eV": 8.8}, "structure": {"cell": {"a": 6.312, "c": 12.279}, "sites": [["Tb", "2a", 0, 0, 0], ["Tb", "4b", "1/3", "2/3", 0.0374], ["In", "6c", 0.3335, 0, 0.2712], ["O", "2a", 0, 0, 0.3027], ["O", "4b", "1/3", "2/3", 0.2429], ["O", "6c", 0.3053, 0, 0.1004], ["O", "6c", 0.3626, 0, 0.4402]], "relaxed_in": "r²SCAN", "starting_structure": "a measured one from the Crystallography Open Database"}, "notes_on_the_results": {"notes": ["Band gap (LC-ωPBE): 8.80 eV, indirect, from a point near k = (0.38, 0, 0) to Γ. The least direct gap is 9.12 eV, at Γ. r²SCAN's own gap is 2.59 eV, and its least direct gap is 2.77 eV. Here k is in the reciprocal axes of the conventional cell."]}, "run_times": {"this_calculation": ["LC-ωPBE single point (30 atoms, 32 k-points): 2.1 min on 16 vCPUs (AMD EPYC).", "The DFT code, double-range-separated hybrid single point with band energies (30 atoms, 32 k-points, bands at 3 k-points): 4.4 min on 16 vCPUs (AMD EPYC).", "Together these used 1.7 vCPU-hours."]}}